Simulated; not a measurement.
{"formula": "SiI3", "space_group": "R-3", "property": "refractive index and optical absorption", "method": {"name": "r²SCAN+rVV10 by independent particles, moved to HSE06's gap, without excitons, local fields, phonons or spin–orbit coupling", "program": "dft", "known_error": "In our tests on three crystals of molecules or rare-gas atoms the refractive index was 6 to 9% too high, partly because their relaxed cells are denser than the measured ones."}, "notes": ["If p, d or f levels of I form a band edge, spin–orbit coupling mixes them, which can brighten a weak or forbidden transition, though not one that parity forbids.", "The onsets rest on HSE06's gap, which is too narrow in such crystals, and leave out excitons, which lower a real edge and so take back much of that error, or reverse it. In our two tests, that gap lay 0.3 and 0.4 eV above the measured edge of absorption.", "Coordinates of k are in the reciprocal axes of the conventional cell.", "The remaining notes are on the crystal's structure and ground state.", "In a crystal of molecules, the gap in r²SCAN+rVV10 was typically 35 to 45% narrower than by G₀W₀ in our tests.", "With spin–orbit coupling a gap in r²SCAN+rVV10 is usually too narrow, so it needn't be nearer the real one than the gap without."], "caution": "Some of these results are doubtful; see the notes after them.", "structure": {"cell": {"a": 7.158, "c": 22.121}, "sites": [["Si", "6c", 0, 0, 0.0528], ["I", "18f", 0.0057, 0.3286, 0.086]], "relaxed_in": "r²SCAN+rVV10", "starting_structure": "a measured one from the Crystallography Open Database"}, "values": {"refractive_index_at_long_wavelengths": 2.09, "electronic_permittivity": 4.38, "refractive_index_at_589_nm": 2.18, "refractive_index_at_589_nm_by_polarisation": {"across c": 2.25, "along c": 2.04}, "birefringence_at_long_wavelengths": 0.193, "birefringence_at_589_nm": 0.215, "abbe_number": 17, "onset_of_direct_absorption_at_1_per_μm_eV": 3.85, "onset_above_band_gap_eV": 0.16, "onset_of_direct_absorption_at_10_per_μm_eV": 4.06, "direct_absorption_at_589_nm_per_μm": 0, "efficiency_of_an_ideal_solar_cell_0.5_μm_thick_by_direct_absorption_percent": 0.2}, "ground_state": {"method": "r²SCAN+rVV10", "program": "dft", "energy_above_hull_meV_per_atom": 0, "magnetic_order": "none"}, "notes_on_the_results": {"notes": ["Every transition is moved up by 0.61 eV, which makes the least direct gap 3.79 eV, as in HSE06. The band gap in HSE06 is 3.69 eV, and without phonons nothing is absorbed between the two.", "The transition across r²SCAN+rVV10's least direct gap, at a point near k = (0.33, 0.33, 0.19), is weak: its Kane energy 2|p|²/m is 0.06 eV, as a mean over polarisations (0.08 across c and 0.01 along c). The first transition at that point whose mean Kane energy is 1 eV or more lies 1.06 eV higher.", "The polarisations' onsets lie close together: their spread, from where one reaches 1 per μm to where all do, is 0.05 eV.", "Up to 11 eV, the mean ε₂, smoothed by 0.1 eV, has peaks of 2.3 at 4.3 eV, 7.0 at 5.1 eV, 6.6 at 6.7 eV and 6.7 at 7.8 eV.", "Spin–orbit coupling, which is left out, narrows the least direct gap by 0.18 eV, and may move the onsets by as much."]}, "run_times": {"this_property": ["HSE06 single point with band energies (8 atoms, 16 k-points, bands at 5 k-points): 18 s on 16 vCPUs (AMD EPYC).", "r²SCAN+rVV10 single point with independent-particle optics (8 atoms, 4×4×4 k-mesh, 110 bands, k·p interpolation between the k-points): 41 s on 4 vCPUs (AMD EPYC).", "r²SCAN+rVV10 single point with independent-particle optics (8 atoms, 4×4×4 k-mesh, 1 k-point for the optics, 22 empty bands): 31 s on 4 vCPUs (AMD EPYC).", "Together these used 9.6 vCPU-minutes."]}}